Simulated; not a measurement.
{"formula": "Ti3Sb", "space_group": "Pm-3n", "property": "surface energy and work function", "of": {"face": "(1 0 0)", "termination": "half a plane of Ti, with Ti2Sb at 1.31 Å beneath it as cut"}, "method": {"name": "r²SCAN on a slab", "program": "dft", "known_error": "In our r²SCAN tests on four faces of Fe and Ni, work functions were 0.25 to 1.0 eV too low, and Fe's mean surface energy matched measurement; other magnets' are untested."}, "notes": ["The slab was started in the crystal's magnetic order, and no other was tried at the face.", "The surface stress is rough: in our test on one face of a metal, it went from 0.8 to 1.9 N/m with the mesh and the thickness.", "The moments are sizes, for each element's outermost atoms, however deep those lie. Each is within a sphere whose radius is about 0.4 of its atom's shortest bond, so a change in that bond at the face changes the value by that alone.", "The cut leaves half of one plane on each side, and a face that ends in a whole plane can have very different values.", "The cut breaks 32.9 Ti–Ti (2.61 to 3.20 Å) and 22.0 Ti–Sb (2.92 Å) bonds per nm², for the two new faces together.", "The slab is bare and stoichiometric. A learned potential (PET-OMat) chose its cut and starting positions, from which r²SCAN relaxed it. A reconstruction may have been missed, and no other thickness was tried.", "The values leave out spin–orbit coupling.", "The remaining notes are on the crystal's structure and ground state.", "r²SCAN can give a metal moments that are too large, or that the real one lacks, and can choose the wrong order."], "caution": "Some of these results are doubtful; see the notes after them.", "values": {"surface_energy_J_per_m2": 1.64, "work_function_eV": 3.39, "tensile_surface_stress_averaged_over_directions_N_per_m": 1.3, "outer_atoms_move_out_from_slab_middle_A": {"Ti": -0.15}, "moment_within_spheres_of_topmost_atoms_μB": {"Ti": 1.26}, "their_moment_within_spheres_in_the_crystal_μB": {"Ti": 0.59}}, "structure": {"cell": {"a": 5.227}, "sites": [["Ti", "6c", 0.25, 0, 0.5], ["Sb", "2a", 0, 0, 0]], "relaxed_in": "r²SCAN", "starting_structure": "a measured one from the Crystallography Open Database", "slab": {"atoms": 32, "thickness_A": 10.5, "surface_cell": {"a": 7.39, "b": 7.39, "gamma": 90.0}}}, "ground_state": {"method": "r²SCAN", "program": "dft", "energy_above_hull_meV_per_atom": 0, "magnetic_order": "ferromagnetic"}, "notes_on_the_results": {"notes": ["Those differ slightly, which adds to the error of any difference between the runs, and can by itself fail a check.", "Another cut of this face gives 1.67 J/m², as the mean of its two sides.", "The remaining notes are on the crystal's structure and ground state.", "Learned potentials relaxed some other structures of this formula and put them higher, and DFT didn't calculate them, so one may still be lower."]}, "run_times": {"this_property": ["The learned potential PET-OMat, first guess at the structure, which DFT may not use (8 atoms): 9 s on 4 vCPUs (AMD EPYC).", "The learned potential PET-OMat, screening and relaxations of candidate slabs, 3 runs (at most 96 atoms): from 46 s (1 face) to 2.0 min (8 faces) on 16 vCPUs (AMD EPYC), summing to 3.6 min.", "r²SCAN relaxation in a fixed cell (40 atoms, 20 k-points, spin-polarised, cell with vacuum, 4 steps): 15 min on 16 vCPUs (AMD EPYC).", "r²SCAN single point, 6 runs (spin-polarised): from 31 s (16 atoms, 832 k-points) to 2.7 min (40 atoms, 48 k-points, cell with vacuum) on 16 vCPUs (AMD EPYC), summing to 10 min.", "r²SCAN single point, 3 runs (8 atoms, spin-polarised): from 65 s (1,573 k-points) to 4.0 min (1,488 k-points) on 4 vCPUs (AMD EPYC), summing to 7.8 min.", "r²SCAN relaxation in a fixed cell, 4 runs (spin-polarised, cell with vacuum): from 66 s (16 atoms, 49 k-points, 5 steps) to 1.7 min (24 atoms, 35 k-points, 6 steps) on 16 vCPUs (AMD EPYC), summing to 5.7 min.", "Together these used 9.8 vCPU-hours.", "These runs were for 5 cuts of its faces together."]}}